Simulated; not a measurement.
{"series": "Al(N(CH3)2)2* + TiI4* → Al(N(CH3)2)2I* + TiI3*, on the clean faces of conductors", "what_changes": "the face", "about": "These values are gathered from the members' own records, and the series may have further members that aren't given here. A pair of members is compared in the methods that have both. The methods disagree on it if two put it in opposite orders, each by more than any stated margin, and it's otherwise too close to tell if one is within that margin. Signs are counted likewise. A percentage is null where the mean size is within the margin. Agreement between methods doesn't show that they're right.", "quantities": [{"quantity": "the reaction's energy, in eV", "methods_and_checks": ["Plane-wave PAW DFT. rev-vdW-DF2 made the structures and vibrations, from starts that learned potentials proposed, and r²SCAN+rVV10, optB88-vdW and RPBE are single points on those structures. optB88-vdW is close kin to rev-vdW-DF2, so their agreement shows little, and RPBE has no dispersion, so it binds large fragments too weakly. A star marks what is adsorbed. Each fragment is alone in its cell on a clean face, where a film that grows is crowded and rough. Energies are electronic, with no zero-point energy unless they say so. Against 9 binding energies of H, O and small molecules on Ru, Rh and Ir, derived from measurements, the mean absolute error was 0.33 eV (29% of the mean size) in rev-vdW-DF2, 0.49 (43%) in r²SCAN+rVV10, 0.33 (29%) in optB88-vdW and 0.29 (25%) in RPBE. In rev-vdW-DF2, all of them were too strong. RPBE's error is mostly that of NH₃ and two alkanes, which it binds too weakly or not at all. In rev-vdW-DF2, 7 differences between them of over 0.2 eV (0.61 on average) were 25% off, and 100% had the right sign. So rev-vdW-DF2 missed our pass mark (0.2 eV and 25%, with differences under 50% off and 85% right in sign). Trends between faces are barely tested. No measured case had a halogen, a precursor or a large ligand, or was on Mo or a compound. In all 26 whole reactions that were checked against tabulated enthalpies (of metal halides, carbonyls and RuO₄), all four methods put the way from the gaseous precursor to the film too far uphill, by a mean 1.6 to 1.9 eV a molecule (47% to 57% of the mean size). Their spread doesn't show this error, and how it's shared among the steps is unknown."], "members": [{"member": "Al₃Ti(110)", "note": "TiI4* has a moment in r²SCAN+rVV10 that differs from rev-vdW-DF2's by over 2 μB, so that energy may include the slab's own magnetism.", "rev-vdW-DF2": -0.25, "r²SCAN+rVV10": -0.23, "optB88-vdW": -0.27, "RPBE": -0.14}, {"member": "γ-TiAl(110)", "note": "TiI4* is taken as it lands from the gas, with no full bond from its Ti to the slab. A form with one may be much lower, and may be the one in which it lands on another face. TiI4* has a moment, but r²SCAN+rVV10 would make the whole slab a magnet. So that method ran without spin, and its energy includes rev-vdW-DF2's change with spin, of -0.06 eV. TiI4* has a moment in RPBE that differs from rev-vdW-DF2's by over 2 μB, so that energy may include the slab's own magnetism. ", "rev-vdW-DF2": -1.62, "r²SCAN+rVV10": -1.81, "optB88-vdW": -1.52, "RPBE": -1.05}], "agreement": {"margin": 0.05, "all methods but RPBE": {"on_each_member's_sign": {"agree": 2, "disagree": 0}, "on_each_pair's_order": {"agree": 1, "disagree": 0}}, "all methods": {"on_each_member's_sign": {"agree": 2, "disagree": 0}, "on_each_pair's_order": {"agree": 1, "disagree": 0}}, "r²SCAN+rVV10 against rev-vdW-DF2": {"on_each_member's_sign": {"agree": 2, "disagree": 0}, "on_each_pair's_order": {"agree": 1, "disagree": 0}, "mean_difference": -0.085, "mean_absolute_difference_as_percent_of_the_mean_size": 11.2, "mean_absolute_difference_in_changes_between_members_as_percent_of_their_mean_size": 15.3}, "optB88-vdW against rev-vdW-DF2": {"on_each_member's_sign": {"agree": 2, "disagree": 0}, "on_each_pair's_order": {"agree": 1, "disagree": 0}, "mean_difference": 0.04, "mean_absolute_difference_as_percent_of_the_mean_size": 6.4, "mean_absolute_difference_in_changes_between_members_as_percent_of_their_mean_size": 8.8}, "RPBE against rev-vdW-DF2": {"on_each_member's_sign": {"agree": 2, "disagree": 0}, "on_each_pair's_order": {"agree": 1, "disagree": 0}, "mean_difference": 0.34, "mean_absolute_difference_as_percent_of_the_mean_size": 36.4, "mean_absolute_difference_in_changes_between_members_as_percent_of_their_mean_size": 33.6}}}, {"quantity": "the barrier, as the rise from the reactants to the highest of them, the top and the products, in eV", "methods_and_checks": ["Plane-wave PAW DFT. rev-vdW-DF2 made the structures and vibrations, from starts that learned potentials proposed, and r²SCAN+rVV10, optB88-vdW and RPBE are single points on those structures. optB88-vdW is close kin to rev-vdW-DF2, so their agreement shows little, and RPBE has no dispersion, so it binds large fragments too weakly. A star marks what is adsorbed. Each fragment is alone in its cell on a clean face, where a film that grows is crowded and rough. Energies are electronic, with no zero-point energy unless they say so. Against 15 barriers of small molecules on Ru, Rh, Ir and NiAl, derived from measurements (three are those of functionals that match molecular beams, one of them RPBE), the mean absolute error was 0.41 eV (46% of the mean size) in rev-vdW-DF2, 0.50 (55%) in r²SCAN+rVV10, 0.35 (39%) in optB88-vdW and 0.16 (18%) in RPBE. On average rev-vdW-DF2 put the 7 from the gas 0.56 eV (77%) too low, the 5 splittings on the surface 0.29 eV (31%) too low and the 3 recombinations 0.28 eV (22%) too high. In rev-vdW-DF2, 29 differences between them of over 0.2 eV (0.87 on average) were 58% off, and 86% had the right sign. So rev-vdW-DF2 missed our pass mark (0.2 eV and 25%, with differences under 50% off and 85% right in sign). RPBE met it. Trends between faces are barely tested. No measured case had a halogen, a precursor or a large ligand, or was on Mo or a silicide. In all 26 whole reactions that were checked against tabulated enthalpies (of metal halides, carbonyls and RuO₄), all four methods put the way from the gaseous precursor to the film too far uphill, by a mean 1.6 to 1.9 eV a molecule (47% to 57% of the mean size). Their spread doesn't show this error, and how it's shared among the steps is unknown."], "members": [{"member": "Al₃Ti(110)", "note": "TiI4* has a moment in r²SCAN+rVV10 that differs from rev-vdW-DF2's by over 2 μB, so that energy may include the slab's own magnetism. The top has a moment in r²SCAN+rVV10 that differs from rev-vdW-DF2's by over 2 μB, so that energy may include the slab's own magnetism. ", "rev-vdW-DF2": 0.18, "r²SCAN+rVV10": 0.24, "optB88-vdW": 0.15, "RPBE": 0.46}, {"member": "γ-TiAl(110)", "note": "TiI4* is taken as it lands from the gas, with no full bond from its Ti to the slab. A form with one may be much lower, and may be the one in which it lands on another face. TiI4* has a moment, but r²SCAN+rVV10 would make the whole slab a magnet. So that method ran without spin, and its energy includes rev-vdW-DF2's change with spin, of -0.06 eV. TiI4* has a moment in RPBE that differs from rev-vdW-DF2's by over 2 μB, so that energy may include the slab's own magnetism. The top has a moment, but r²SCAN+rVV10 would make the whole slab a magnet. So that method ran without spin, and its energy includes rev-vdW-DF2's change with spin, of -0.01 eV. The top has a moment in RPBE that differs from rev-vdW-DF2's by over 2 μB, so that energy may include the slab's own magnetism. The top had the program's warning on its electronic state: unconfirmed state. The minimum just before the top, with the reactants side by side, lies 1.63 eV below them apart, so the barrier from there is that much higher.", "rev-vdW-DF2": 0.0, "r²SCAN+rVV10": 0.0, "optB88-vdW": 0.0, "RPBE": 0.0}], "agreement": {"margin": 0.05, "all methods but RPBE": {"on_each_member's_sign": {"agree": 1, "disagree": 0, "too_close_to_tell": 1}, "on_each_pair's_order": {"agree": 1, "disagree": 0}}, "all methods": {"on_each_member's_sign": {"agree": 1, "disagree": 0, "too_close_to_tell": 1}, "on_each_pair's_order": {"agree": 1, "disagree": 0}}, "r²SCAN+rVV10 against rev-vdW-DF2": {"on_each_member's_sign": {"agree": 1, "disagree": 0, "too_close_to_tell": 1}, "on_each_pair's_order": {"agree": 1, "disagree": 0}, "mean_difference": 0.03, "mean_absolute_difference_as_percent_of_the_mean_size": 33.3, "mean_absolute_difference_in_changes_between_members_as_percent_of_their_mean_size": 33.3}, "optB88-vdW against rev-vdW-DF2": {"on_each_member's_sign": {"agree": 1, "disagree": 0, "too_close_to_tell": 1}, "on_each_pair's_order": {"agree": 1, "disagree": 0}, "mean_difference": -0.015, "mean_absolute_difference_as_percent_of_the_mean_size": 16.7, "mean_absolute_difference_in_changes_between_members_as_percent_of_their_mean_size": 16.7}, "RPBE against rev-vdW-DF2": {"on_each_member's_sign": {"agree": 1, "disagree": 0, "too_close_to_tell": 1}, "on_each_pair's_order": {"agree": 1, "disagree": 0}, "mean_difference": 0.14, "mean_absolute_difference_as_percent_of_the_mean_size": 155.6, "mean_absolute_difference_in_changes_between_members_as_percent_of_their_mean_size": 155.6}}}]}